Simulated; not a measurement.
{"formula": "HfRuRhGa", "space_group": "F-43m", "property": "relaxed structure and formation energy", "method": {"name": "r²SCAN", "program": "dft", "known_error": "On alloys and other crystals with few anions or none in our tests, it missed measured formation enthalpies by 0.05 eV per atom and volumes by 1.5% on average. Its competing phases and elements may have used one too. Put on one zero, their energies agreed within 0.13 meV per atom in nine of ten, but about one magnetic run in fifty ended in another state."}, "notes": ["A learned potential took the relaxation's first steps, and DFT finished it. No distortion of lower symmetry was looked for, except any that an order of spins or orbitals brings, so the crystal may be unstable against one.", "The values with spin–orbit coupling rest on a further run, with no atom moved. All the others leave it out.", "The hull is built from a list of measured and predicted phases of these elements, in the same method. Most of those were relaxed by a learned potential and then loosely by DFT, which in a few left the potential's cell as it was.", "In our tests the cohesive energies of 22 transition metals missed by 0.4 eV per atom on average, and a compound carries its elements' errors in proportion.", "The states at the Fermi level are averaged over about 0.1 eV.", "Our list of phases has no other structure of this formula, so none was compared."], "values": {"formation_energy_eV_per_atom": -0.883, "energy_above_hull_meV_per_atom": 0, "cohesive_energy_eV_per_atom": 6.12, "band_gap_eV": 0.0, "states_at_fermi_level_per_eV_per_atom": 0.08, "unenhanced_sommerfeld_coefficient_mJ_per_K2_per_mol_of_atoms": 0.19, "density_g_per_cm3": 12.4, "volume_Å3_per_atom": 15.13, "magnetic_order": "none", "formation_energy_with_spin_orbit_eV_per_atom": -0.886, "band_gap_with_spin_orbit_eV": 0.0, "states_at_fermi_level_with_spin_orbit_per_eV_per_atom": 0.08, "dimensions_of_bonding": 3, "is_polar": false, "nearest_neighbours_Å": {"Hf–Rh": 2.7, "Hf–Ru": 2.7, "Ru–Ga": 2.7}, "neighbours": {"Hf": "4 Ru at 2.70 Å, 4 Rh at 2.70 Å and 6 Ga at 3.12 Å", "Ru": "4 Ga at 2.70 Å, 4 Hf at 2.70 Å and 6 Rh at 3.12 Å", "Rh": "4 Hf at 2.70 Å, 4 Ga at 2.70 Å and 6 Ru at 3.12 Å", "Ga": "4 Ru at 2.70 Å, 4 Rh at 2.70 Å and 6 Hf at 3.12 Å"}, "lowest_mixture_of_other_formulas": [{"formula": "Hf3Ru4Ga", "space_group": "R-3m", "share_of_atoms": 0.444, "formation_energy_eV_per_atom": -0.774, "structure_is_by_analogy": true}, {"formula": "Rh2HfGa", "space_group": "I4/mmm", "share_of_atoms": 0.333, "formation_energy_eV_per_atom": -0.979, "structure_is_from": "OQMD"}, {"formula": "RuRh3Ga4", "space_group": "P4/mmm", "share_of_atoms": 0.222, "formation_energy_eV_per_atom": -0.673, "structure_is_from": "Alexandria"}], "energy_above_that_mixture_meV_per_atom": -63}, "structure": {"cell": {"a": 6.233}, "sites": [["Hf", "4a", 0, 0, 0], ["Ru", "4c", 0.25, 0.25, 0.25], ["Rh", "4d", 0.75, 0.75, 0.75], ["Ga", "4b", 0.5, 0.5, 0.5]], "relaxed_in": "r²SCAN", "before_relaxation": {"source": "a calculated one from the Open Quantum Materials Database", "space_group": "F-43m", "cell": {"a": 6.278}, "sites": [["Hf", "4a", 0, 0, 0], ["Ru", "4c", 0.25, 0.25, 0.25], ["Rh", "4d", 0.75, 0.75, 0.75], ["Ga", "4b", 0.5, 0.5, 0.5]]}}, "notes_on_the_results": {"notes": ["The formation energy is relative to hcp Hf, hcp Ru, fcc Rh and α-Ga.", "The relaxed crystal is itself among the listed phases, one from Alexandria.", "No lower state came from starting with parallel spins.", "It has no gap, as the valence and conduction bands overlap, by at least 0.56 eV.", "With spin–orbit coupling it has no gap, as the valence and conduction bands overlap by at least 0.52 eV. Without it there is none, as they overlap by at least 0.56 eV. The two overlaps come from different k-points, so a change in them needn't all be the coupling's."]}, "run_times": {"relaxation_and_ground_state": ["The learned potential PET-MAD, first guess at the structure, which DFT may not use (4 atoms): 11 s on 4 vCPUs (Intel Xeon).", "r²SCAN single point, 4 runs (4 atoms): from 6 s (8×8×8 k-mesh, light settings) to 8 s (8×8×8 k-mesh, spin-polarised, light settings) on 4 vCPUs (AMD EPYC), summing to 28 s.", "r²SCAN relaxation, 2 runs (4 atoms, 4 steps): 8 s (9×9×9 k-mesh) and 19 s (15×15×15 k-mesh) on 4 vCPUs (AMD EPYC).", "r²SCAN single point with band energies, 3 runs (4 atoms, 9×9×9 k-mesh): from 6 s (bands at 8 k-points) to 16 s (bands at 377 k-points) on 4 vCPUs (AMD EPYC), summing to 32 s.", "r²SCAN single point with density of states (4 atoms, 13×13×13 k-mesh): 11 s on 4 vCPUs (AMD EPYC).", "r²SCAN+SOC single point with density of states (4 atoms, 13×13×13 k-mesh): 13 s on 16 vCPUs (AMD EPYC).", "r²SCAN+SOC single point with band energies (4 atoms, 13×13×13 k-mesh, bands at 7 k-points): 25 s on 4 vCPUs (AMD EPYC).", "Together these used 12 vCPU-minutes."]}}